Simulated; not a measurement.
{"material": "Er on BeTe(110)", "family": "semiconductors under one contact", "design": {"semiconductor": "BeTe", "face": "(110)", "contact": "Er"}, "name": "Er on BeTe(110)", "semiconductor": "BeTe", "semiconductor_face": "(110)", "contact": "Er", "contact_structure": "hcp", "contact_space_group": "P6_3/mmc", "spin": "none, so any magnetic order is left out", "terminating_element": null, "segregated_element": null, "method": "Periodic cells of alternating semiconductor and contact, each with two interfaces and its own orientation of the contact, which takes the strain. The learned potential PET-MAD chose each cell's endings and arrangement. Our DFT code then relaxed all but the semiconductor's middle in r²SCAN (PAW, 480 eV). A barrier joins r²SCAN's Fermi level to the bulk's HSE06 band edges through the electrostatic potential in that middle, with spin–orbit coupling in the valence edge. It and the interface energy are means of the cell's two interfaces. The interface energy is against the bulk semiconductor and the strained contact, whose strain energy is the learned potential's, at the chemical potentials given, which are in the middle of any range that is left free, and against the pure element for any added atoms. That with no reservoir has each cell at the potentials that favour it least, of those that the two crystals allow. A relaxation has settled once its forces are under 0.12 eV/Å and the next step promises under 0.03 eV, or once they are under 0.35 eV/Å and two steps have gained under 0.03 eV.", "check_against_measurements": {"summary": "The calculated electron barriers were compared with 84 published values, for cleanly laid metals and a few silicides on 16 semiconductors, and their difference between two semiconductors under one contact was 0.42 eV off (root mean square), or 0.38 eV without two partly finished cases. Diamond, SiC, GaN and ZnO were then set aside, as their barriers had been 0.6 to 1.2 eV off in separate checks of changing the contact, and on the other eleven it was 0.30 eV off, against 0.58 eV for predicting none, with barriers that were 0.16 eV too low on average, and nearly 0.4 eV on ZnS, ZnTe and CdTe. The difference between two contacts on one III–V crystal was worse than predicting none, and so was that between two nitrides or other such compounds on Si or Ge. On Ge, counting a later comparison, six of the seven contacts that were calculated under 0.35 eV measure 0.49 to 0.60. The ordered alloys, InAs, GaSb, AlSb, AlP, BP, BAs, BeTe, CdSe, the polar faces of CdS, compound contacts on any of these but Si and Ge, hole barriers, interface energies and the effect of changing the face are unchecked.", "properties": {"electron barrier": {"bar": "missed, with an error in a change of 0.42 eV, against a bar of 0.40 and 1.50 for predicting no change, once two partly finished cases are counted", "least_change_taken_as_resolved": "0.45 eV"}}, "failed": {"a barrier's change between two contacts on one III–V crystal": "an error in a change of 0.22 eV, against a bar of 0.40 and 0.17 for predicting no change", "a barrier's change between two nitrides or other such compounds on Si or Ge": "an error in a change of 0.36 eV, against a bar of 0.40 and 0.26 for predicting no change"}}, "known_limit": "Where our DFT code holds a lanthanide's 4f shell in the core, it uses pslibrary's PAW files with an added f projector. That projector was set by agreement with VASP, so a repeat in VASP isn't wholly independent.", "notes": ["the 4f electrons of Er are held in the core, as for a trivalent atom", "every interface is clean and at 0 K; the search lets the outer 3 to 4 Å of each crystal mix, which for a reactive metal can take up most or all of the contact, as that may be only 11 Å thick", "the search is short and can miss the lowest arrangement, and the barriers have no image lowering or band bending", "the k-mesh is shifted to leave out the zone's centre, so states at a band's very edge aren't sampled; a negative barrier means that the Fermi level lies in the band, and its size is rough", "VASP supplied the band edges' small steps from the k-mesh to the true extrema, and the spin–orbit shift", "the learned potential was given Y in place of Er"], "caution": "Some of these results are doubtful; see the notes after them.", "electron_barrier_eV": 0.81, "hole_barrier_eV": 1.59, "hse06_band_gap_eV": 2.41, "interface_energy_J_per_m2": -2.36, "interface_energy_with_no_reservoir_J_per_m2": -1.7, "values_are": "means over the cells", "cells_without_a_result": 0, "barrier_standard_error_eV": 0.14, "barrier_standard_error_is": "from the 0.14 eV by which such a contact's cells usually scatter", "chemical_potentials_against_the_elements_eV": {"Be": -0.47, "Te": -0.47, "Er": 0.0}, "cells": [{"contact_face": "(10-11)", "contact_strains_percent": [5.5, -5.5], "area_angstrom2": 45.3, "formula": "Be24Er17Te32", "electron_barrier_eV": 0.81, "hole_barrier_eV": 1.59, "interface_energy_J_per_m2": -2.36, "k_mesh": [4, 4, 1], "largest_force_eV_per_angstrom": 0.075, "relaxation_settled": true, "thickest_mixed_layer_angstrom": 3.0, "contact_atoms": 17, "contact_atoms_over_3.6_angstrom_from_the_semiconductors": 3, "structure_from_the_learned_potential": {"lattice_angstrom": [[4.002, 5.66, 0.0], [-4.002, 5.66, 0.0], [3.285, 1.547, 41.401]], "species": ["Er", "Er", "Er", "Te", "Er", "Te", "Te", "Er", "Er", "Te", "Be", "Te", "Te", "Be", "Te", "Te", "Be", "Be", "Be", "Be", "Te", "Te", "Te", "Te", "Be", "Be", "Te", "Te", "Be", "Be", "Te", "Te", "Be", "Be", "Te", "Te", "Be", "Be", "Te", "Te", "Be", "Be", "Te", "Te", "Be", "Be", "Te", "Te", "Be", "Be", "Te", "Te", "Be", "Be", "Be", "Be", "Te", "Te", "Te", "Te", "Er", "Er", "Er", "Te", "Te", "Er", "Er", "Er", "Er", "Er", "Er", "Er", "Er"], "cartesian_positions_angstrom": [[0.207, 1.663, -18.905], [2.336, 4.374, -18.63], [-1.61, 4.735, -18.879], [-1.076, 7.352, -17.313], [1.755, 7.477, -16.581], [0.085, 10.969, -16.286], [0.057, 3.828, -16.344], [2.41, 3.54, -14.344], [-1.538, 5.538, -14.274], [0.981, 7.309, -13.781], [-2.626, 7.395, -12.325], [0.182, 10.525, -12.187], [0.067, 3.946, -12.098], [1.808, 8.617, -11.885], [-1.886, 7.044, -10.01], [1.934, 7.098, -9.973], [0.051, 5.53, -10.01], [-3.982, 5.809, -9.91], [-1.974, 8.499, -7.994], [1.965, 8.496, -7.968], [-0.009, 9.934, -8.018], [0.005, 4.192, -8.009], [-2.001, 7.075, -6.004], [2.001, 7.075, -6.004], [-4.002, 5.66, -6.004], [0.0, 5.66, -6.004], [0.0, 9.905, -4.002], [0.0, 4.245, -4.002], [-2.001, 8.49, -4.002], [-2.001, 2.83, -4.002], [-2.001, 7.075, -2.001], [2.001, 7.075, -2.001], [0.0, 0.0, -2.001], [0.0, 5.66, -2.001], [0.0, 9.905, 0.0], [0.0, 4.245, 0.0], [2.001, 2.83, 0.0], [-2.001, 2.83, 0.0], [-2.001, 7.075, 2.001], [2.001, 7.075, 2.001], [-4.002, 5.66, 2.001], [0.0, 5.66, 2.001], [0.0, 9.905, 4.002], [0.0, 4.245, 4.002], [2.001, 2.83, 4.002], [-2.001, 2.83, 4.002], [-2.001, 7.075, 6.004], [2.001, 7.075, 6.004], [-4.002, 5.66, 6.004], [0.0, 5.66, 6.004], [-0.006, 4.213, 7.985], [0.003, 9.88, 7.988], [-2.001, 8.485, 8.004], [1.996, 8.49, 7.978], [-0.042, 5.642, 9.898], [0.039, 11.318, 9.9], [-2.004, 7.13, 10.084], [1.998, 7.062, 10.019], [-0.046, 4.381, 12.036], [0.07, 10.058, 12.024], [0.13, 7.223, 12.591], [-0.216, 1.576, 12.662], [-1.997, 4.371, 14.44], [1.828, 7.22, 15.244], [-2.0, 7.253, 14.644], [2.032, 4.469, 14.249], [0.288, 0.783, 16.983], [-1.12, 6.689, 19.813], [-0.545, 8.681, 16.952], [-2.103, 2.805, 19.106], [0.706, 5.11, 17.588], [3.368, 5.232, 19.886], [0.333, 3.298, 21.257]]}, "structure_relaxed_in_r2scan": {"lattice_angstrom": [[4.002, 5.66, 0.0], [-4.002, 5.66, 0.0], [3.267, 1.461, 41.071]], "species": ["Er", "Er", "Er", "Te", "Er", "Te", "Te", "Er", "Er", "Te", "Be", "Te", "Te", "Be", "Te", "Te", "Be", "Be", "Be", "Be", "Te", "Te", "Te", "Te", "Be", "Be", "Te", "Te", "Be", "Be", "Te", "Te", "Be", "Be", "Te", "Te", "Be", "Be", "Te", "Te", "Be", "Be", "Te", "Te", "Be", "Be", "Te", "Te", "Be", "Be", "Te", "Te", "Be", "Be", "Be", "Be", "Te", "Te", "Te", "Te", "Er", "Er", "Er", "Te", "Te", "Er", "Er", "Er", "Er", "Er", "Er", "Er", "Er"], "cartesian_positions_angstrom": [[0.223, 1.696, -18.826], [2.339, 4.42, -18.532], [-1.603, 4.764, -18.79], [-1.019, 7.39, -17.215], [1.842, 7.502, -16.582], [0.131, 11.005, -16.205], [0.092, 3.853, -16.249], [2.469, 3.512, -14.405], [-1.52, 5.603, -14.249], [1.04, 7.273, -13.797], [-2.596, 7.489, -12.328], [0.176, 10.475, -12.191], [0.031, 3.958, -12.088], [1.794, 8.588, -11.92], [-1.928, 7.037, -9.994], [1.913, 7.09, -9.971], [0.015, 5.524, -10.034], [-4.009, 5.785, -9.952], [-1.983, 8.494, -8.005], [1.959, 8.491, -7.984], [-0.018, 9.934, -8.014], [-0.006, 4.2, -8.001], [-2.001, 7.075, -6.004], [2.001, 7.075, -6.004], [-4.002, 5.66, -6.004], [0.0, 5.66, -6.004], [0.0, 9.905, -4.002], [0.0, 4.245, -4.002], [-2.001, 8.49, -4.002], [-2.001, 2.83, -4.002], [-2.001, 7.075, -2.001], [2.001, 7.075, -2.001], [0.0, 0.0, -2.001], [0.0, 5.66, -2.001], [0.0, 9.905, 0.0], [0.0, 4.245, 0.0], [2.001, 2.83, 0.0], [-2.001, 2.83, 0.0], [-2.001, 7.075, 2.001], [2.001, 7.075, 2.001], [-4.002, 5.66, 2.001], [0.0, 5.66, 2.001], [0.0, 9.905, 4.002], [0.0, 4.245, 4.002], [2.001, 2.83, 4.002], [-2.001, 2.83, 4.002], [-2.001, 7.075, 6.004], [2.001, 7.075, 6.004], [-4.002, 5.66, 6.004], [0.0, 5.66, 6.004], [-0.016, 4.231, 7.999], [-0.004, 9.894, 7.982], [-2.009, 8.49, 8.034], [1.991, 8.489, 8.011], [-0.059, 5.642, 9.959], [0.023, 11.328, 9.912], [-2.013, 7.141, 10.088], [1.97, 7.068, 10.021], [-0.028, 4.388, 12.085], [0.067, 10.035, 11.993], [0.126, 7.237, 12.64], [-0.216, 1.556, 12.573], [-2.046, 4.503, 14.399], [1.911, 7.359, 15.214], [-2.093, 7.394, 14.552], [2.122, 4.593, 14.236], [0.281, 0.691, 16.879], [-1.119, 6.631, 19.632], [-0.497, 8.602, 16.794], [-2.146, 2.675, 19.082], [0.826, 5.172, 17.564], [3.441, 5.165, 19.757], [0.418, 3.284, 21.002]]}}], "notes_on_the_results": {"notes": ["in cell 1 the two interfaces together are rich in the semiconductor's anions, as the search could choose among a face's endings and add atoms; a real contact with fewer to draw on could have another barrier", "in its cell the two crystals have mixed, so the interface isn't abrupt: the barrier there is that of the mixed layer found, and not of the contact's own crystal and face, and the interface energy includes the heat of that reaction, as far as this thin cell and short search let it go", "the search could add or remove atoms at the chemical potentials given, as if from a reservoir, and the interface energy includes what that gained; had the two crystals been their only source, with pure elements left over, the same cells would give −1.70 J/m², or less if those elements reacted in turn", "in cell 1 the thin contact has sheared, changed its structure or lost its order, as most atoms in its middle have left its crystal's sites, and the interface energy includes what that gained", "the learned potential has this contact's own cell up to 4% from r²SCAN's, so its choice of cells, and the strain energy that the interface energy rests on, are less sure"]}, "run_times": ["structure search with the learned potential PET-MAD, 3 runs (73 to 171 atoms): 393 to 857 s each on 16 vCPUs (AMD EPYC).", "r²SCAN relaxation in our DFT code (73 atoms): 74 s on 16 vCPUs (AMD EPYC).", "r²SCAN single point in our DFT code (73 atoms): 328 s on 16 vCPUs (Intel Xeon)."]}